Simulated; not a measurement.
{"formula": "Cs3Tl3CdCl8", "space_group": "R-3m", "property": "relaxed structure and formation energy", "method": {"name": "r²SCAN+rVV10", "program": "our DFT code"}, "notes": ["A learned potential took the relaxation's first steps, and DFT finished it. No distortion of lower symmetry was looked for, except any that an order of spins or orbitals brings, so the crystal may be unstable against one.", "The values with spin–orbit coupling rest on a further run, with no atom moved. All the others leave it out. In our tests on six compounds, our DFT code and VASP differed by 0.01 eV per atom on average in the coupling's effect on the formation energy.", "The hull is built from a list of measured and predicted phases of these elements, in the same method. Most of those were relaxed by a learned potential and then loosely by DFT, which in a few left the potential's cell as it was.", "Without spin–orbit coupling, which lowers free atoms of Tl, Pb, Bi and Po, the cohesive energy is too high.", "A label such as Cl1 counts that element's sites, in the structure's order.", "The formation energy is relative to bcc Cs, hcp Tl, hcp Cd and Cl₂ molecules.", "Our list of phases has no other structure of this formula, so none was compared.", "Without spin–orbit coupling, the gap in r²SCAN+rVV10 of a halide of Tl or Pb is typically about 10% too narrow.", "With spin–orbit coupling a gap in r²SCAN+rVV10 is usually too narrow, so it needn't be nearer the real one than the gap without."], "values": {"formation_energy_eV_per_atom": -1.666, "energy_above_hull_meV_per_atom": 69, "cohesive_energy_eV_per_atom": 3.08, "band_gap_eV": 3.99, "gap_is_direct": true, "least_direct_gap_eV": 3.99, "density_g_per_cm3": 4.2, "volume_Å3_per_atom": 37.12, "magnetic_order": "none", "formation_energy_with_spin_orbit_eV_per_atom": -1.629, "band_gap_with_spin_orbit_eV": 3.72, "least_direct_gap_with_spin_orbit_eV": 3.72, "dimensions_of_bonding": 3, "is_polar": false, "nearest_neighbours_Å": {"Cd–Cl": 2.67, "Tl–Cl": 3.18, "Cs–Cl": 3.37}, "neighbours": {"Cs": "6 Cl (2 at 3.37 and 4 at 3.43 Å) [CsCl₆ octahedron, angles 67 to 113°]", "Tl": "6 Cl (2 at 3.18 and 4 at 3.21 Å) [TlCl₆ octahedron, angles 72 to 108°]", "Cd": "6 Cl at 2.67 Å [CdCl₆ octahedron]", "Cl1": "3 Tl at 3.18 Å and 3 Cs at 3.37 Å", "Cl2": "1 Cd at 2.67 Å, 2 Tl at 3.21 Å and 2 Cs at 3.43 Å"}, "lowest_mixture_of_other_formulas": [{"formula": "Cs2CdCl4", "space_group": "I4/mmm", "share_of_atoms": 0.467, "formation_energy_eV_per_atom": -2.007}, {"formula": "TlCl", "space_group": "Pm-3m", "share_of_atoms": 0.4, "formation_energy_eV_per_atom": -1.214, "structure_is_from": "the Materials Project"}, {"formula": "CsCl", "space_group": "Pm-3m", "share_of_atoms": 0.133, "formation_energy_eV_per_atom": -2.341, "structure_is_from": "the Materials Project"}], "energy_above_that_mixture_meV_per_atom": 69}, "structure": {"cell": {"a": 9.483, "c": 21.448}, "sites": [["Cs", "9d", 0.5, 0, 0.5], ["Tl", "9e", 0.5, 0, 0], ["Cd", "3b", 0, 0, 0.5], ["Cl", "6c", 0, 0, 0.2583], ["Cl", "18h", 0.1321, 0.8679, 0.5726]], "relaxed_in": "r²SCAN+rVV10", "before_relaxation": {"source": "a calculated one from the Alexandria database", "space_group": "R-3m", "cell": {"a": 9.601, "c": 22.217}, "sites": [["Cs", "9d", 0.5, 0, 0.5], ["Tl", "9e", 0.5, 0, 0], ["Cd", "3b", 0, 0, 0.5], ["Cl", "6c", 0, 0, 0.2572], ["Cl", "18h", 0.1321, 0.8679, 0.5721]]}}, "notes_on_the_results": {"notes": ["Through its 6 Cl, Tl shares edges with 4 Tl and 2 Cd. Through its 6 Cl, Cd shares edges with 6 Tl. That count leaves out Cs.", "No moments survive from a start with parallel spins.", "The band gap is direct, at the zone-boundary point k = (0, 0, 1.5). Here k is in the reciprocal axes of the conventional cell."], "on_the_method": {"known_error": "On compounds with a large volume per atom in our tests, it missed measured formation enthalpies by 0.06 eV per atom and volumes by 1.7% on average. Its competing phases and elements may have used any of our builds. Put on one zero, their energies agreed within 0.13 meV per atom in nine of ten, but about one magnetic run in fifty ended in another state."}}, "run_times": {"relaxation_and_ground_state": ["The learned potential PET-MAD, first guess at the structure, which DFT may not use (15 atoms): 10 s on 4 vCPUs (AMD EPYC).", "Our DFT code, r²SCAN+rVV10 single point, 2 runs (15 atoms): 12 s (16 k-points) and 35 s (3×3×3 k-mesh, spin-polarised) on 4 vCPUs (Intel Xeon).", "Our DFT code, r²SCAN+rVV10 relaxation, 2 runs (15 atoms): 10 s (4×4×4 k-mesh, 2 steps) and 11 s (3×3×3 k-mesh, 6 steps) on 16 vCPUs (Intel Xeon).", "Our DFT code, r²SCAN+rVV10 single point with band energies (15 atoms, 3×3×3 k-mesh, bands at 30 k-points): 6 s on 16 vCPUs (AMD EPYC).", "Our DFT code, r²SCAN+rVV10 single point with band energies (15 atoms, 3×3×3 k-mesh, bands at 6 k-points): 19 s on 4 vCPUs (Intel Xeon).", "Our DFT code, r²SCAN+rVV10+SOC single point with band energies, 2 runs (15 atoms, 16 k-points): 13 s (with a search for the band edges over many further k-points) and 18 s (bands at 7 k-points) on 16 vCPUs (Intel Xeon).", "Together these used 21 vCPU-minutes."]}}